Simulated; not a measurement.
{"property": "adsorption energy", "adsorbate": "C6H6", "adsorbate_name": "benzene", "adsorbate_formula": "C6H6", "surface": "bare W(110)", "series": ["Adsorption of substituted benzenes on bare W(110), changing the substituent", "Adsorption of aromatic rings on bare W(110), changing the ring", "Adsorption of C6H6 on the close-packed faces of bare metals, changing the metal", "Adsorption of C6H6 on the metals, nitrides and oxides that meet in selective deposition, changing the surface"], "definition": "The energy of the slab with one adsorbate, less those of the relaxed clean slab and the free adsorbate, so that a negative one means binding. It has no zero-point, thermal or spin–orbit term.", "method": "Plane-wave PAW DFT, with a dipole correction and Gaussian smearing of 0.2 eV, extrapolated to none. r²SCAN+rVV10 relaxed the slabs at a cutoff of 570 eV with a Γ-centred 3×3 mesh. rev-vdW-DF2 and vdW-DF2 each relaxed the lowest structure and its references again, with no search of its own (so a looser form may be lower in it) and with the slab scaled to its own lattice, at 510 eV (570 for vdW-DF2). The free adsorbate is in a box, at Γ with 0.01 eV of smearing, relaxed from a conformer that the learned potential OrbMol chose. The DFT code's cutoffs are the middle of a smooth edge, and its single points have its search for lower electronic states. The slab's runs have no spin.", "slab": "The slab was cut from the bulk crystal, with 4 atomic layers. The lowest 2 are held at the bulk's places. Its cell has 64 W, and one adsorbate on one side, which is 0.88 per nm².", "search": "The learned potential PET-MAD with D3 and another learned potential proposed poses from 240 starts and 58 further moves. DFT took a few steps in 6 trials, and went on to relax 3. The search was for the whole molecule, and didn't look for its reactions, whose products may lie much lower. Starts were put in contact, so a barrier may lie between the gas and a structure here.", "known_errors": "Against 16 measured energies of NH₃ and small organic molecules on Cu, Ag, Au and Pt, r²SCAN+rVV10 failed our check. It missed them by 0.22 eV on average (31% of their mean), always binding too strongly, and changes between like cases by 0.22 eV (42%). The other methods' errors in the energies were 11% in rev-vdW-DF2, 34% in vdW-DF2 and 55% in RPBE (4 cases). Against the RPA on its own structures, on Cu, Ru, Mo and TiN, r²SCAN+rVV10 bound molecules more strongly by 0.42 eV on average (44%, in 38 cases), and atoms and radicals by 0.45 eV (12%, in 17). rev-vdW-DF2 did so by 21% and 13%. In 70 random cases, two searches that were at least as thorough as this one differed by over 0.05 eV in five (by up to 1.2 eV, or about 50%), and in a sixth only one of them found a minimum with the molecule whole. So a lower structure is missed in a few per cent or more. In 25 cases, 1.3 to 2 times the area moved the energy by 0.02 eV on average (1%), and 0.19 at most. On ten metallic faces two more held layers moved CO's and O's energies by 0.06 eV on average (2%), and by 0.13 at most.", "adsorption_energy_eV": {"r²SCAN+rVV10": -2.93, "rev-vdW-DF2": -2.53, "vdW-DF2": -0.73}, "agreement": "The 3 functionals agree on the sign. They span 2.20 eV, or 75% of r²SCAN+rVV10's value.", "log10_of_the_desorption_rate_per_s": {"about": "Only an estimate, which takes the binding energy for the barrier. Its prefactor of 1e16 per second is assumed, and could be off by two or three powers of ten. Each 0.1 eV of error in the energy is about another, and r²SCAN+rVV10 mostly binds too strongly, so the true rate is probably higher, and may lie outside the range. A reaction may come first.", "150 °C": {"r²SCAN+rVV10": -19, "range_over_the_functionals": [-19, 7]}, "300 °C": {"r²SCAN+rVV10": -10, "range_over_the_functionals": [-10, 10]}}, "in_r²SCAN+rVV10": {"geometry": {"about": "A bond here is a distance within 0.4 Å of the sum of two covalent radii, or 0.3 Å with H.", "binding": "6 of its C are each bonded to 1 W of the surface.", "bonds_to_the_surface": {"adsorbate C (which had bonds to 2 C and 1 H) to surface W": {"ang": [2.18, 2.2, 2.2, 2.43, 2.52, 2.52], "bond_index_ICOBI": [0.5, 0.46, 0.46, 0.28, 0.21, 0.21]}}, "height_of_its_lowest_C_over_the_outermost_W_ang": 1.95, "its_most_changed_bonds_free_and_adsorbed_ang": {"C–C": [[1.39, 1.465], [1.39, 1.465], [1.39, 1.458], [1.39, 1.458]], "C–H": [[1.083, 1.112], [1.083, 1.089], [1.083, 1.089], [1.083, 1.084]]}, "largest_move_in_the_slab_but_for_H_ang": {"W": 0.15}, "shortest_distance_to_its_periodic_images_ang": 6.7}, "parts_of_the_energy_eV": {"straining_the_slab": 0.28, "straining_the_adsorbate": 1.89, "joining_the_two_in_those_shapes": -5.1}, "rVV10's_term_within_the_whole_eV": -0.69, "bader_charges_e": {"net_on_the_adsorbate's_atoms": -1.08, "at_its_closest_bonds_before_and_after": {"adsorbate C (which had bonds to 2 C and 1 H)": [-0.01, -0.23], "surface W": [-0.06, 0.33]}}, "dipole_of_the_free_adsorbate_debye": 0.0, "work_function_clean_and_covered_eV": [4.99, 4.15], "d_band_centre_of_the_clean_site_from_the_fermi_level_eV": {"W": 0.0}, "structure": {"about": "In Å, from the slab's nearest atom, with z along the outward normal.", "cell_ang": [[10.951, 0.0, 0.0], [-3.65, 10.325, 0.0], [0.0, 0.0, 28.0]], "adsorbate": ["C 1.25 -2.44 2.11", "C 0.10 -1.59 2.09", "C 0.20 -0.14 2.17", "C 1.54 0.44 2.10", "C 2.72 -0.37 2.11", "C 2.54 -1.80 1.83", "H 1.22 -3.39 2.63", "H -0.84 -2.02 2.44", "H -0.57 0.40 2.71", "H 1.63 1.47 2.44", "H 3.60 -0.03 2.63", "H 3.42 -2.42 2.10"], "nearest_atoms_of_the_slab": ["W 0.00 0.00 0.00", "W 0.94 -2.61 -0.05", "W 2.78 -0.01 -0.05", "W 3.72 -2.63 -0.13", "W -1.81 -2.60 -0.15", "W 1.85 2.57 -0.15", "W 5.52 -0.02 -0.15", "W 1.86 -5.20 -0.15", "W -0.89 2.58 -0.15", "W -2.73 -0.02 -0.15", "W 4.59 -5.18 -0.14", "W 6.41 -2.60 -0.14"]}}, "as_the_other_functionals_relaxed_it": {"rev-vdW-DF2": {"lattice_longer_by_percent": 0.3, "bond_from_its_C_to_W_ang": 2.2}, "vdW-DF2": {"lattice_longer_by_percent": 2.7, "bond_from_its_C_to_W_ang": 2.33}}, "orbital_levels_from_the_vacuum_eV": {"about": "An empty level within 1.2 eV of the vacuum is left out.", "r²SCAN+rVV10": {"free_adsorbate": {"highest_filled": -6.51}}}, "runs_below": "They are those on the slab with its adsorbate, and any that ran out of memory. The references' had like inputs, and are left out with their warnings. The first steps were stopped after six on purpose, which the DFT code can call a failure.", "run_times": ["relaxations with a learned potential, and not DFT (76 atoms): 17 s on one shared H100.", "search for poses with the learned potential PET-MAD-S 1.6.0 and D3 (76 atoms): 751 s on 16 vCPUs (AMD EPYC).", "r²SCAN+rVV10 first steps from several poses in the DFT code, 2 runs (76 atoms): 826 to 1,493 s each on 8 vCPUs (AMD EPYC).", "r²SCAN+rVV10 relaxation, 2 runs (76 atoms): 407 to 654 s each on 8 vCPUs (AMD EPYC).", "run in the DFT code that needed more memory, 2 runs: 329 to 391 s each on 8 vCPUs (AMD EPYC).", "r²SCAN+rVV10 single point (76 atoms): 362 s on 16 vCPUs (AMD EPYC).", "rev-vdW-DF2 relaxation (76 atoms): 267 s on 8 vCPUs (AMD EPYC).", "rev-vdW-DF2 single point (76 atoms): 99 s on 8 vCPUs (AMD EPYC).", "vdW-DF2 relaxation (76 atoms): 363 s on 8 vCPUs (AMD EPYC).", "vdW-DF2 single point (76 atoms): 78 s on 16 vCPUs (AMD EPYC)."]}